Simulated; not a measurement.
{"formula": "Ca2Rh2ZnSn3", "space_group": "Cm", "property": "optical response and colour of a metal", "method": {"name": "r²SCAN", "program": "dft", "known_error": "In our tests on 21 metals, its reflectance near 633 nm missed the measured one by 4 percentage points in the median, but by 19 to 28 in copper, TiN and AuAl₂, and in an earlier test by 38 in VN."}, "notes": ["The spectrum is that of independent particles, without local fields or spin–orbit coupling. The free electrons' damping isn't calculated, but taken as 0.1 eV. The transitions between bands are smeared by 0.1 eV, and their lifetimes, which would smooth peaks and dips, are left out.", "A reflectance is a flat surface's at normal incidence, and the colour is that of its mirror reflection in daylight. They and ε are means over polarisations. The film is free-standing and has that mean ε, and the sunlight is AM1.5G. The sphere is far smaller than the wavelength, and a value for a range is a mean over photon energy.", "The lowest plasmon is taken as the first energy at which ε₁ rises through zero with an ε₂ under 2, or under 5 if that zero is sharp. The strongest peak of energy loss can lie far higher. Over 8 eV ε₁ often grazes zero, so the plasmon can be many eV wide, and another zero could have counted. Its energy hasn't been tested against measurement."], "structure": {"cell": {"a": 10.615, "b": 4.348, "c": 7.419, "beta": 90.29}, "sites": [["Ca", "2a", 0, 0, 0], ["Ca", "2a", 0.1317, 0, 0.4781], ["Rh", "2a", 0.2738, 0, 0.9919], ["Rh", "2a", 0.851, 0, 0.4953], ["Zn", "2a", 0.7232, 0, 0.1881], ["Sn", "2a", 0.4141, 0, 0.2899], ["Sn", "2a", 0.4175, 0, 0.6937], ["Sn", "2a", 0.708, 0, 0.8]], "relaxed_in": "r²SCAN", "starting_structure": "a calculated one from the Open Quantum Materials Database"}, "values": {"unscreened_plasma_energy_of_free_electrons_eV": 4.14, "least_unscreened_plasma_energy_over_polarisations_eV": 3.47, "polarisation_of_plasmon_and_onset": "in the direction in which the crystal conducts best", "lowest_plasmon_eV": 13.08, "interband_onset_eV": null, "reflectance_percent": {"450 nm": 43, "550 nm": 45, "633 nm": 49, "650 nm": 50}, "permittivity_at_633_nm": {"ε1": -1.2, "ε2": 13}, "interband_ε2": {"0.5 eV": 65, "0.75 eV": 36, "1 eV": 27, "1.25 eV": 19, "1.5 eV": 16, "2 eV": 12, "3 eV": 10, "5 eV": 7.3}, "plasmonic_quality_−ε1/ε2_at_633_nm": 0.1, "colour_CIELAB": {"L*": 74, "a*": 0, "b*": 3, "C*": 3}, "sunlight_absorbed_by_an_opaque_piece_percent": 43, "daylight_through_a_10_nm_film_percent": 35, "width_of_hyperbolic_range_eV": 0.0, "absorption_of_a_small_sphere_in_water_um2_per_um3": {"400 to 700 nm": 21, "700 to 1350 nm": 7.1}, "mean_interband_ε2_from_800_to_2500_nm": 29}, "ground_state": {"method": "r²SCAN", "program": "dft", "energy_above_hull_meV_per_atom": 24, "magnetic_order": "none"}, "notes_on_the_results": {"notes": ["The free electrons' plasma energy is 4.14 eV (4.9 along b, 3.9 along c and 3.5 along a). The plasmon is given for light polarised in the direction in which the crystal conducts best. That polarisation's ε₁ first rises through zero at 2.06 eV, but with an ε₂ of 9.1 that is too damped to count as a plasmon. The lowest zero that is sharp, or has little loss, is the plasmon at 13.08 eV.", "For light polarised in the direction in which the crystal conducts best, the ε₂ of the transitions between bands is already over 1 at 0.3 eV, the lowest energy that is looked at, so no onset is given. A clear window, in which it stays under 1 just above the plasmon, is looked for only where the plasmon lies under 5 eV.", "At 633 nm, by axis, ε is −3.7 + 12i at 5° from c, −1.8 + 8.8i along b and 1.8 + 17i nearly perpendicular to the bc plane. Depending on the polarisation, the reflectance runs from 45 to 52%, a contrast of 7 points.", "The absorption of a small sphere of it in water has no strong, clear peak between 0.5 and 5 eV, but rises to 64 μm² per μm³ by 5 eV. The sphere's plasmon needs ε₁ near −3.5 and a small ε₂.", "From 1.23 eV to 5.24 eV, ε₁ is negative for one polarisation and positive for another. But to count as hyperbolic it has to be larger in size than ε₂ in both, and no such range is 0.05 eV wide. Within that stretch it comes nearest at 1.72 eV, where ε is −6.4 + 9.9i along b and 3.5 + 17i nearly perpendicular to the bc plane."]}, "run_times": {"this_property": ["r²SCAN single point with independent-particle optics (8 atoms, 320 k-points, 80-point k-mesh for the optics, 125 bands, k·p interpolation between the k-points): 2.2 min on 4 vCPUs (AMD EPYC)."]}}